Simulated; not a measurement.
{"pair": "Ne–Tc", "atomic_numbers": [10, 43], "series": ["Short-range repulsion between Ne and another atom", "Short-range repulsion between Tc and another atom"], "about": "The energy of two neutral atoms as they're pushed together, over that of the separate atoms in the same method. It sets how an ion scatters and slows in plasma etching, sputtering and implantation. Each value is that of the lowest electronic state found with the nuclei at rest. A real collision can be too fast to stay in that state, and can eject electrons, and in a solid the neighbours change the last few eV.", "method": "All-electron calculations in PySCF, spin-unrestricted, with scalar relativity (spin-free X2C), Gaussian nuclei, density fitting and no spin–orbit coupling. The basis is Dyall's uncontracted all-electron triple-zeta one, to which we added even-tempered diffuse functions, and d and f functions in its gaps. It has no counterpoise correction. Of the functionals, r²SCAN is the main one, and only ωB97M-V has a term for dispersion.", "search": "At each distance r²SCAN searched the spins and the numbers of filled σ, π, δ and φ orbitals, in the like double-zeta basis, with real orbitals and the symmetry C2v. It moved one electron at a time, tried the neighbouring distances' configurations and orbitals, and tried opposite spins on the two atoms. The other methods ranked up to twelve of its configurations within 2 eV of its lowest, in that basis. Its own lowest few and each of theirs were then run in the triple-zeta basis, where each method gives its lowest. They all start from r²SCAN's orbitals, so they can miss a state that it puts higher or lacks, as where Hartree–Fock would part the two spins further, or slide into another of the same symmetry. No solution's stability was tested, so one may be a saddle point, and too high. For each free atom, up to eight within 2 eV were run in every method. A d-block atom was also run from every high-spin filling of its s and d orbitals, and of their hybrids. Under about 100 eV, Hartree–Fock then made a like search of its own for the pair, and gives the lower of its two results. MP2 and CCSD(T) weren't run on that search's states. Since r²SCAN doesn't keep Tc's d⁵s², every method, with MP2 and CCSD(T), was also run under about 15 eV from the free atoms' Hartree–Fock orbitals, with Tc in that state and any spins opposed, and gives its lowest result.", "correlated_methods": "CCSD(T) is unrestricted MP2 in the triple-zeta basis, plus the difference between CCSD(T) and MP2 in the double-zeta one, without its highest empty orbitals. For the pair it's the lowest over the configurations that are lowest in r²SCAN, ωB97M-V or MP2. A run with an amplitude over 0.6 has broken down, and isn't counted, for the pair or for an atom. CCSD(T) also needs the same Hartree–Fock determinant in both bases. So under 100 eV it isn't given where a jump in the difference between their MP2 correlation energies suggests otherwise, as at about 0.2% of points. MP2 and CCSD(T) correlate the outer 33 of the 53 electrons, and are given only at distances where a gap still lies between those and the rest. In MP2 tests of four heavy pairs that freeze shallow shells, that raised the repulsion by up to 4% at 20 to 110 eV, and by up to 16% at a few eV.", "formulas": "ZBL, Kr–C and Molière aren't calculations of this pair. They're the general screened Coulomb formulas that simulators of sputtering and implantation use, with the last two on Firsov's screening length, as in SDTrimSP's manual (Mutzke et al., report IPP 2019-02).", "numerical_checks": "A sample of 89 pairs was searched again, about twice as widely. Atoms with open d shells are the hardest to search, and there is one such atom in 39 of those pairs, and two in 14. Of the sample's 1845 distances, the second search was over 0.05 eV lower at 5 (at worst by 0.08 eV, for Mg–La at 2.2 Å, or 4% of its energy of 2.11 eV), and the first at 4 (at worst by 0.12 eV, for Br–Zr at 2 Å, or 7.1% of its energy of -1.67 eV). At 24 test geometries of 12 pairs, a much finer grid, exact integrals on the same density, and dropping fewer nearly dependent functions each moved r²SCAN's repulsion by at most 0.004 eV, and at most 0.7%.", "lab_check": "This sort of pair hasn't been checked against measurements, which we have only for pairs of noble gases. Pairs of noble gases missed our check against 26 curves of 14 pairs, which were fitted to the scattering of fast beams between 1954 and 1974, and mostly come from one review (Leonas, Sov. Phys. Usp. 15, 266 (1973)). At the middles of those curves, from 0.4 to 78 eV, r²SCAN's closest approach is off by a mean 5.4% (the mark was 5%, the signed mean is +3.7% and the worst 13%), CCSD(T)'s by 5.4% and the ZBL formula's by 9.7%. In its changes between pairs, of a mean 0.61 Å, r²SCAN is off by 21% (the mark was a third), with the right sign in 219 of the 222 over 0.1 Å.", "doubts": ["Some of these results are doubtful; see the notes after them."], "free_atoms_in_r²SCAN": {"Ne": {"spin": 0, "highest_filled_level_eV": -13.97}, "Tc": {"spin": 5, "highest_filled_level_eV": -3.62}}, "energies_eV": [{"distance_Å": 0.2, "r²SCAN": 8127.2, "LDA": 8114.0, "PBE0": 8125.4, "ωB97M-V": 8128.3, "Hartree–Fock": 8136.5, "ZBL": 8007.6, "Kr–C": 7945.8, "Molière": 7698.7}, {"distance_Å": 0.25, "r²SCAN": 5041.1, "LDA": 5030.0, "PBE0": 5039.4, "ωB97M-V": 5042.0, "Hartree–Fock": 5049.4, "ZBL": 4974.0, "Kr–C": 4981.8, "Molière": 4918.6}, {"distance_Å": 0.3, "r²SCAN": 3281.6, "LDA": 3272.1, "PBE0": 3280.1, "ωB97M-V": 3282.2, "Hartree–Fock": 3287.6, "MP2": 3283.1, "CCSD(T)": 3283.9, "ZBL": 3267.6, "Kr–C": 3304.4, "Molière": 3354.5}, {"distance_Å": 0.35, "r²SCAN": 2241.0, "LDA": 2232.5, "PBE0": 2239.6, "ωB97M-V": 2241.5, "Hartree–Fock": 2246.0, "MP2": 2242.0, "CCSD(T)": 2242.7, "ZBL": 2237.4, "Kr–C": 2280.8, "Molière": 2395.1}, {"distance_Å": 0.4, "r²SCAN": 1596.5, "LDA": 1588.9, "PBE0": 1595.3, "ωB97M-V": 1597.0, "Hartree–Fock": 1601.1, "MP2": 1597.3, "CCSD(T)": 1598.0, "ZBL": 1582.5, "Kr–C": 1622.3, "Molière": 1767.4}, {"distance_Å": 0.45, "r²SCAN": 1171.5, "LDA": 1164.8, "PBE0": 1170.5, "ωB97M-V": 1172.0, "Hartree–Fock": 1175.8, "MP2": 1172.2, "CCSD(T)": 1172.9, "ZBL": 1149.0, "Kr–C": 1181.9, "Molière": 1336.1}, {"distance_Å": 0.5, "r²SCAN": 867.0, "LDA": 861.4, "PBE0": 866.1, "ωB97M-V": 867.4, "Hartree–Fock": 870.4, "MP2": 867.3, "CCSD(T)": 867.9, "ZBL": 852.3, "Kr–C": 878.2, "Molière": 1028.4}, {"distance_Å": 0.6, "r²SCAN": 473.3, "LDA": 468.8, "PBE0": 472.3, "ωB97M-V": 473.0, "Hartree–Fock": 474.8, "MP2": 473.1, "CCSD(T)": 473.0, "ZBL": 493.6, "Kr–C": 508.6, "Molière": 632.9}, {"distance_Å": 0.7, "r²SCAN": 269.1, "LDA": 265.4, "PBE0": 268.2, "ωB97M-V": 268.7, "Hartree–Fock": 270.4, "MP2": 268.9, "CCSD(T)": 268.8, "ZBL": 301.1, "Kr–C": 309.7, "Molière": 403.3}, {"distance_Å": 0.8, "r²SCAN": 163.0, "LDA": 159.6, "PBE0": 162.2, "ωB97M-V": 162.4, "Hartree–Fock": 164.7, "MP2": 162.8, "CCSD(T)": 162.7, "ZBL": 190.8, "Kr–C": 196.0, "Molière": 263.1}, {"distance_Å": 0.9, "r²SCAN": 104.4, "LDA": 101.1, "PBE0": 103.7, "ωB97M-V": 103.8, "Hartree–Fock": 106.9, "MP2": 104.5, "CCSD(T)": 104.5, "ZBL": 124.6, "Kr–C": 127.8, "Molière": 174.6}, {"distance_Å": 1.0, "r²SCAN": 68.77, "LDA": 65.75, "PBE0": 68.23, "ωB97M-V": 68.41, "Hartree–Fock": 72.07, "MP2": 68.93, "CCSD(T)": 69.07, "ZBL": 83.33, "Kr–C": 85.28, "Molière": 117.3}, {"distance_Å": 1.1, "r²SCAN": 45.78, "LDA": 43.0, "PBE0": 45.32, "ωB97M-V": 45.48, "Hartree–Fock": 49.1, "MP2": 45.86, "CCSD(T)": 46.07, "ZBL": 56.86, "Kr–C": 57.94, "Molière": 79.67}, {"distance_Å": 1.2, "r²SCAN": 30.01, "LDA": 28.11, "PBE0": 29.85, "ωB97M-V": 30.14, "Hartree–Fock": 32.75, "MP2": 30.51, "CCSD(T)": 30.63, "ZBL": 39.48, "Kr–C": 39.93, "Molière": 54.56}, {"distance_Å": 1.3, "r²SCAN": 19.48, "LDA": 17.85, "PBE0": 19.38, "ωB97M-V": 19.6, "Hartree–Fock": 21.99, "MP2": 19.95, "CCSD(T)": 20.03, "ZBL": 27.84, "Kr–C": 27.83, "Molière": 37.62}, {"distance_Å": 1.4, "r²SCAN": 12.75, "LDA": 11.37, "PBE0": 12.7, "ωB97M-V": 12.85, "Hartree–Fock": 15.04, "MP2": 13.22, "CCSD(T)": 13.24, "ZBL": 19.92, "Kr–C": 19.57, "Molière": 26.1}, {"distance_Å": 1.5, "r²SCAN": 8.513, "LDA": 7.344, "PBE0": 8.496, "ωB97M-V": 8.576, "Hartree–Fock": 10.34, "MP2": 9.077, "CCSD(T)": 8.974, "ZBL": 14.44, "Kr–C": 13.87, "Molière": 18.19}, {"distance_Å": 1.6, "r²SCAN": 5.882, "LDA": 4.871, "PBE0": 5.882, "ωB97M-V": 5.861, "Hartree–Fock": 6.951, "MP2": 6.342, "CCSD(T)": 6.344, "ZBL": 10.59, "Kr–C": 9.882, "Molière": 12.74}, {"distance_Å": 1.8, "r²SCAN": 2.645, "LDA": 2.174, "PBE0": 2.73, "ωB97M-V": 2.772, "Hartree–Fock": 3.332, "MP2": 2.94, "CCSD(T)": 2.912, "ZBL": 5.891, "Kr–C": 5.093, "Molière": 6.321}, {"distance_Å": 2.0, "r²SCAN": 1.201, "LDA": 0.881, "PBE0": 1.285, "ωB97M-V": 1.328, "Hartree–Fock": 1.778, "MP2": 1.504, "CCSD(T)": 1.468, "ZBL": 3.404, "Kr–C": 2.663, "Molière": 3.175}, {"distance_Å": 2.2, "r²SCAN": 0.571, "LDA": 0.346, "PBE0": 0.643, "ωB97M-V": 0.706, "Hartree–Fock": 1.054, "MP2": 0.848, "CCSD(T)": 0.822, "ZBL": 2.031, "Kr–C": 1.409, "Molière": 1.611}, {"distance_Å": 2.4, "r²SCAN": 0.281, "LDA": 0.119, "PBE0": 0.338, "ωB97M-V": 0.417, "Hartree–Fock": 0.669, "MP2": 0.505, "CCSD(T)": 0.495, "ZBL": 1.243, "Kr–C": 0.752, "Molière": 0.824}, {"distance_Å": 2.6, "r²SCAN": 0.14, "LDA": 0.021, "PBE0": 0.183, "ωB97M-V": 0.257, "Hartree–Fock": 0.438, "MP2": 0.307, "CCSD(T)": 0.305, "ZBL": 0.777, "Kr–C": 0.404, "Molière": 0.424}, {"distance_Å": 2.8, "r²SCAN": 0.067, "LDA": -0.02, "PBE0": 0.1, "ωB97M-V": 0.151, "Hartree–Fock": 0.288, "MP2": 0.185, "CCSD(T)": 0.187, "ZBL": 0.494, "Kr–C": 0.218, "Molière": 0.22}], "closest_approach": {"about": "The turning point of a head-on collision with that energy in the centre-of-mass frame, by interpolating each method's energies.", "values": [{"energy_eV": 1, "distance_Å": {"r²SCAN": 2.048, "LDA": 1.972, "PBE0": 2.071, "ωB97M-V": 2.086, "Hartree–Fock": 2.222, "MP2": 2.14, "CCSD(T)": 2.129, "ZBL": 2.492, "Kr–C": 2.309, "Molière": 2.342}, "formulas'_errors_in_%_of_r²SCAN's_distance": {"ZBL": 21.6, "Kr–C": 12.7, "Molière": 14.3}, "of_the_methods_but_Hartree–Fock": {"spread_in_%_of_r²SCAN's_distance": 8.2, "against_ZBL": "all stop the atoms closer together"}}, {"energy_eV": 3, "distance_Å": {"r²SCAN": 1.768, "LDA": 1.721, "PBE0": 1.775, "ωB97M-V": 1.779, "Hartree–Fock": 1.831, "MP2": 1.794, "CCSD(T)": 1.792, "ZBL": 2.048, "Kr–C": 1.963, "Molière": 2.017}, "formulas'_errors_in_%_of_r²SCAN's_distance": {"ZBL": 15.8, "Kr–C": 11.0, "Molière": 14.0}, "of_the_methods_but_Hartree–Fock": {"spread_in_%_of_r²SCAN's_distance": 4.1, "against_ZBL": "all stop the atoms closer together"}}, {"energy_eV": 10, "distance_Å": {"r²SCAN": 1.459, "LDA": 1.429, "PBE0": 1.459, "ωB97M-V": 1.461, "Hartree–Fock": 1.509, "MP2": 1.474, "CCSD(T)": 1.471, "ZBL": 1.619, "Kr–C": 1.596, "Molière": 1.669}, "formulas'_errors_in_%_of_r²SCAN's_distance": {"ZBL": 10.9, "Kr–C": 9.4, "Molière": 14.4}, "of_the_methods_but_Hartree–Fock": {"spread_in_%_of_r²SCAN's_distance": 3.1, "against_ZBL": "all stop the atoms closer together"}}, {"energy_eV": 30, "distance_Å": {"r²SCAN": 1.2, "LDA": 1.185, "PBE0": 1.199, "ωB97M-V": 1.201, "Hartree–Fock": 1.222, "MP2": 1.204, "CCSD(T)": 1.205, "ZBL": 1.278, "Kr–C": 1.279, "Molière": 1.362}, "formulas'_errors_in_%_of_r²SCAN's_distance": {"ZBL": 6.5, "Kr–C": 6.6, "Molière": 13.5}, "of_the_methods_but_Hartree–Fock": {"spread_in_%_of_r²SCAN's_distance": 1.7, "against_ZBL": "all stop the atoms closer together"}}, {"energy_eV": 100, "distance_Å": {"r²SCAN": 0.91, "LDA": 0.903, "PBE0": 0.908, "ωB97M-V": 0.909, "Hartree–Fock": 0.916, "MP2": 0.91, "CCSD(T)": 0.91, "ZBL": 0.954, "Kr–C": 0.96, "Molière": 1.041}, "formulas'_errors_in_%_of_r²SCAN's_distance": {"ZBL": 4.8, "Kr–C": 5.5, "Molière": 14.4}, "of_the_methods_but_Hartree–Fock": {"spread_in_%_of_r²SCAN's_distance": 0.9, "against_ZBL": "all stop the atoms closer together"}}, {"energy_eV": 300, "distance_Å": {"r²SCAN": 0.68, "LDA": 0.678, "PBE0": 0.679, "ωB97M-V": 0.68, "Hartree–Fock": 0.681, "MP2": 0.68, "CCSD(T)": 0.68, "ZBL": 0.701, "Kr–C": 0.707, "Molière": 0.769}, "formulas'_errors_in_%_of_r²SCAN's_distance": {"ZBL": 3.1, "Kr–C": 4.0, "Molière": 13.1}, "of_the_methods_but_Hartree–Fock": {"spread_in_%_of_r²SCAN's_distance": 0.3, "against_ZBL": "all stop the atoms closer together"}}, {"energy_eV": 1000, "distance_Å": {"r²SCAN": 0.4763, "LDA": 0.4753, "PBE0": 0.4762, "ωB97M-V": 0.4764, "Hartree–Fock": 0.477, "MP2": 0.4764, "CCSD(T)": 0.4765, "ZBL": 0.4728, "Kr–C": 0.4778, "Molière": 0.506}, "formulas'_errors_in_%_of_r²SCAN's_distance": {"ZBL": -0.7, "Kr–C": 0.3, "Molière": 6.1}, "of_the_methods_but_Hartree–Fock": {"spread_in_%_of_r²SCAN's_distance": 0.3, "against_ZBL": "all stop the atoms farther apart"}}, {"energy_eV": 3000, "distance_Å": {"r²SCAN": 0.3113, "LDA": 0.3109, "PBE0": 0.3112, "ωB97M-V": 0.3113, "Hartree–Fock": 0.3115, "MP2": 0.3113, "CCSD(T)": 0.3113, "ZBL": 0.3109, "Kr–C": 0.3126, "Molière": 0.3159}, "formulas'_errors_in_%_of_r²SCAN's_distance": {"ZBL": -0.1, "Kr–C": 0.4, "Molière": 1.5}, "of_the_methods_but_Hartree–Fock": {"spread_in_%_of_r²SCAN's_distance": 0.1, "against_ZBL": "all stop the atoms farther apart"}}]}, "momentum_transfer_cross_section": {"about": "The classical scattering integral of 1 − cos θ over the impact area, at that energy in the centre-of-mass frame, by our own quadrature. A calculated curve counts only where it's positive, so the pair's attraction is left out. The nuclear stopping is the energy that the moving atom loses to one at rest, integrated over the impact area, and so is that area times half its loss in a head-on collision. It's for the elements' mean masses, and leaves out electronic stopping.", "values": [{"energy_eV": 100, "area_Å²": {"r²SCAN": 3.13, "LDA": 3.06, "PBE0": 3.11, "ωB97M-V": 3.12, "Hartree–Fock": 3.2, "MP2": 3.13, "CCSD(T)": 3.13, "ZBL": 3.44, "Kr–C": 3.48, "Molière": 4.04}, "formulas'_errors_in_%_of_r²SCAN's_area": {"ZBL": 9.9, "Kr–C": 11.3, "Molière": 29.4}, "nuclear_stopping": {"Ne on Tc": {"energy_in_the_laboratory_eV": 121, "eV_Å²": {"r²SCAN": 107.0, "ZBL": 117.0}}, "Tc on Ne": {"energy_in_the_laboratory_eV": 585, "eV_Å²": {"r²SCAN": 518.0, "ZBL": 570.0}}}}, {"energy_eV": 300, "area_Å²": {"r²SCAN": 1.78, "LDA": 1.76, "PBE0": 1.77, "ωB97M-V": 1.78, "Hartree–Fock": 1.79, "MP2": 1.78, "CCSD(T)": 1.78, "ZBL": 1.92, "Kr–C": 1.95, "Molière": 2.32}, "formulas'_errors_in_%_of_r²SCAN's_area": {"ZBL": 8.1, "Kr–C": 9.9, "Molière": 30.4}, "nuclear_stopping": {"Ne on Tc": {"energy_in_the_laboratory_eV": 362, "eV_Å²": {"r²SCAN": 182.0, "ZBL": 197.0}}, "Tc on Ne": {"energy_in_the_laboratory_eV": 1756, "eV_Å²": {"r²SCAN": 885.0, "ZBL": 956.0}}}}, {"energy_eV": 1000, "area_Å²": {"r²SCAN": 0.908, "LDA": 0.904, "PBE0": 0.907, "ωB97M-V": 0.908, "Hartree–Fock": 0.909, "MP2": 0.908, "CCSD(T)": 0.908, "ZBL": 0.919, "Kr–C": 0.938, "Molière": 1.08}, "formulas'_errors_in_%_of_r²SCAN's_area": {"ZBL": 1.2, "Kr–C": 3.2, "Molière": 19.4}, "nuclear_stopping": {"Ne on Tc": {"energy_in_the_laboratory_eV": 1206, "eV_Å²": {"r²SCAN": 310.0, "ZBL": 314.0}}, "Tc on Ne": {"energy_in_the_laboratory_eV": 5852, "eV_Å²": {"r²SCAN": 1510.0, "ZBL": 1520.0}}}}, {"energy_eV": 3000, "area_Å²": {"r²SCAN": 0.424, "LDA": 0.422, "PBE0": 0.423, "ωB97M-V": 0.424, "Hartree–Fock": 0.424, "MP2": 0.424, "CCSD(T)": 0.424, "ZBL": 0.421, "Kr–C": 0.428, "Molière": 0.459}, "formulas'_errors_in_%_of_r²SCAN's_area": {"ZBL": -0.7, "Kr–C": 1.0, "Molière": 8.4}, "nuclear_stopping": {"Ne on Tc": {"energy_in_the_laboratory_eV": 3618, "eV_Å²": {"r²SCAN": 434.0, "ZBL": 431.0}}, "Tc on Ne": {"energy_in_the_laboratory_eV": 17555, "eV_Å²": {"r²SCAN": 2110.0, "ZBL": 2090.0}}}}]}, "electronic_states": {"about": "In r²SCAN. The screening is the energy as a share of the bare nuclei's repulsion. The spin is the excess of electrons with one spin over those with the other, or 2S. Where S² is well over S(S + 1), the determinant mixes several spin states, and its spin needn't be the true ground state's. Other methods' spins are given where their lowest configuration's differs. A dipole is positive if the second atom's end is. The next configuration's energy is over the lowest's, and is given only where one that was run lies within 1 eV. It has to differ in its numbers of σ, π, δ or φ electrons, or of doubly filled orbitals.", "values": [{"distance_Å": 0.2, "screening": 0.263, "electrons": "23 σ, 22 π, 8 δ", "spin": 3, "S²": 3.75, "highest_filled_level_eV": -4.52, "dipole_D": 1.32, "spin_in_other_methods": {"ωB97M-V": 1}, "next_configuration_eV": 0.38, "starts_tried": 12}, {"distance_Å": 0.25, "screening": 0.204, "electrons": "23 σ, 22 π, 8 δ", "spin": 3, "S²": 3.75, "highest_filled_level_eV": -3.78, "dipole_D": 0.07, "starts_tried": 14}, {"distance_Å": 0.3, "screening": 0.159, "electrons": "23 σ, 22 π, 8 δ", "spin": 3, "S²": 3.75, "highest_filled_level_eV": -3.66, "dipole_D": -0.42, "next_configuration_eV": 0.86, "starts_tried": 13}, {"distance_Å": 0.35, "screening": 0.127, "electrons": "23 σ, 22 π, 8 δ", "spin": 3, "S²": 3.75, "highest_filled_level_eV": -3.89, "dipole_D": -0.14, "next_configuration_eV": 0.92, "starts_tried": 13}, {"distance_Å": 0.4, "screening": 0.103, "electrons": "23 σ, 22 π, 8 δ", "spin": 3, "S²": 3.76, "highest_filled_level_eV": -4.19, "dipole_D": 0.07, "starts_tried": 13}, {"distance_Å": 0.45, "screening": 0.0851, "electrons": "23 σ, 22 π, 8 δ", "spin": 3, "S²": 3.76, "highest_filled_level_eV": -4.49, "dipole_D": -0.23, "starts_tried": 12}, {"distance_Å": 0.5, "screening": 0.07, "electrons": "23 σ, 22 π, 8 δ", "spin": 3, "S²": 3.76, "highest_filled_level_eV": -4.61, "dipole_D": 0.04, "starts_tried": 13}, {"distance_Å": 0.6, "screening": 0.0459, "electrons": "24 σ, 21 π, 8 δ", "spin": 1, "S²": 0.87, "highest_filled_level_eV": -4.25, "dipole_D": 0.15, "spin_in_other_methods": {"Hartree–Fock": 3}, "next_configuration_eV": 0.2, "starts_tried": 12}, {"distance_Å": 0.7, "screening": 0.0304, "electrons": "24 σ, 21 π, 8 δ", "spin": 1, "S²": 0.82, "highest_filled_level_eV": -3.99, "dipole_D": -0.46, "spin_in_other_methods": {"Hartree–Fock": 3}, "next_configuration_eV": 0.5, "starts_tried": 12}, {"distance_Å": 0.8, "screening": 0.0211, "electrons": "24 σ, 21 π, 8 δ", "spin": 1, "S²": 0.78, "highest_filled_level_eV": -3.74, "dipole_D": -1.27, "next_configuration_eV": 0.71, "starts_tried": 12}, {"distance_Å": 0.9, "screening": 0.0152, "electrons": "24 σ, 21 π, 8 δ", "spin": 1, "S²": 0.75, "highest_filled_level_eV": -3.48, "dipole_D": -2.36, "next_configuration_eV": 0.78, "starts_tried": 15}, {"distance_Å": 1.0, "screening": 0.0111, "electrons": "24 σ, 21 π, 8 δ", "spin": 1, "S²": 0.77, "highest_filled_level_eV": -3.51, "dipole_D": -3.01, "next_configuration_eV": 0.81, "starts_tried": 14}, {"distance_Å": 1.1, "screening": 0.00813, "electrons": "24 σ, 21 π, 8 δ", "spin": 1, "S²": 0.77, "highest_filled_level_eV": -4.08, "dipole_D": -2.9, "spin_in_other_methods": {"Hartree–Fock": 3}, "next_configuration_eV": 0.37, "starts_tried": 19}, {"distance_Å": 1.2, "screening": 0.00582, "electrons": "24 σ, 22 π, 7 δ", "spin": 3, "S²": 3.78, "highest_filled_level_eV": -4.05, "dipole_D": -2.66, "next_configuration_eV": 0.71, "starts_tried": 20}, {"distance_Å": 1.3, "screening": 0.00409, "electrons": "24 σ, 22 π, 7 δ", "spin": 3, "S²": 3.78, "highest_filled_level_eV": -3.98, "dipole_D": -2.18, "starts_tried": 20}, {"distance_Å": 1.4, "screening": 0.00288, "electrons": "24 σ, 22 π, 7 δ", "spin": 3, "S²": 3.77, "highest_filled_level_eV": -3.9, "dipole_D": -1.74, "next_configuration_eV": 0.79, "starts_tried": 17}, {"distance_Å": 1.5, "screening": 0.00206, "electrons": "24 σ, 22 π, 7 δ", "spin": 3, "S²": 3.77, "highest_filled_level_eV": -3.69, "dipole_D": -1.37, "spin_in_other_methods": {"Hartree–Fock": 5}, "next_configuration_eV": 0.45, "starts_tried": 24}, {"distance_Å": 1.6, "screening": 0.00152, "electrons": "24 σ, 22 π, 7 δ", "spin": 3, "S²": 3.78, "highest_filled_level_eV": -3.49, "dipole_D": -1.07, "spin_in_other_methods": {"Hartree–Fock": 5, "MP2": 5}, "next_configuration_eV": 0.18, "starts_tried": 24}, {"distance_Å": 1.8, "screening": 0.000769, "electrons": "25 σ, 22 π, 6 δ", "spin": 5, "S²": 8.77, "highest_filled_level_eV": -3.73, "dipole_D": -3.01, "next_configuration_eV": 0.2, "starts_tried": 23}, {"distance_Å": 2.0, "screening": 0.000388, "electrons": "25 σ, 22 π, 6 δ", "spin": 5, "S²": 8.77, "highest_filled_level_eV": -3.61, "dipole_D": -2.33, "next_configuration_eV": 0.19, "starts_tried": 22}, {"distance_Å": 2.2, "screening": 0.000203, "electrons": "25 σ, 22 π, 6 δ", "spin": 5, "S²": 8.77, "highest_filled_level_eV": -3.55, "dipole_D": -1.79, "next_configuration_eV": 0.18, "starts_tried": 20}, {"distance_Å": 2.4, "screening": 0.000109, "electrons": "25 σ, 22 π, 6 δ", "spin": 5, "S²": 8.77, "highest_filled_level_eV": -3.53, "dipole_D": -1.35, "next_configuration_eV": 0.17, "starts_tried": 20}, {"distance_Å": 2.6, "screening": 5.87e-05, "electrons": "25 σ, 22 π, 6 δ", "spin": 5, "S²": 8.76, "highest_filled_level_eV": -3.53, "dipole_D": -0.98, "next_configuration_eV": 0.16, "starts_tried": 20}, {"distance_Å": 2.8, "screening": 3.05e-05, "electrons": "25 σ, 22 π, 6 δ", "spin": 5, "S²": 8.76, "highest_filled_level_eV": -3.55, "dipole_D": -0.7, "next_configuration_eV": 0.16, "starts_tried": 22}]}, "convergence_with_the_basis": [{"distance_Å": 0.3, "r²SCAN_eV": {"double_zeta": 3299.3, "triple_zeta": 3281.6, "quadruple_zeta": 3279.9}, "triple_over_quadruple_in_%": 0.1}, {"distance_Å": 0.7, "r²SCAN_eV": {"double_zeta": 272.2, "triple_zeta": 269.1, "quadruple_zeta": 268.5}, "triple_over_quadruple_in_%": 0.2}, {"distance_Å": 1.2, "r²SCAN_eV": {"double_zeta": 30.44, "triple_zeta": 30.01, "quadruple_zeta": 29.92}, "triple_over_quadruple_in_%": 0.3}, {"distance_Å": 1.8, "r²SCAN_eV": {"double_zeta": 2.663, "triple_zeta": 2.645, "quadruple_zeta": 2.644}, "triple_over_quadruple_in_%": 0.0}], "against_VASP": {"about": "How close VASP's PAW files can come. These are other runs than those above: r²SCAN without spin and with Fermi smearing of 0.3 eV, for the pair and its atoms, so that both codes treat spin and occupations alike. The values are free energies. VASP had its PBE-made files, a cubic box of 11 Å and the stated cutoff. Its error is against PySCF with all electrons, and includes those of its frozen cores, its overlapping spheres, its cutoff and its box, and that of PySCF's basis. The box's reached 3.5% in tests with Cs, at 3 eV. VASP's error is given as a percentage only where the all-electron repulsion is over 3 eV. A null is a run that didn't converge or finish, as VASP's may not where its spheres overlap far.", "values": [{"distance_Å": 0.8, "all_electrons_eV": 160.1, "VASP_eV": {"Ne and Tc at 400 eV": 91.67, "Ne and Tc_pv at 400 eV": 190.2, "Ne_GW and Tc_sv_GW at 900 eV": 206.3}, "error_in_%": {"Ne and Tc at 400 eV": -42.7, "Ne and Tc_pv at 400 eV": 18.8, "Ne_GW and Tc_sv_GW at 900 eV": 28.9}}, {"distance_Å": 0.9, "all_electrons_eV": 101.4, "VASP_eV": {"Ne and Tc at 400 eV": 55.2, "Ne and Tc_pv at 400 eV": 110.1, "Ne_GW and Tc_sv_GW at 900 eV": 121.4}, "error_in_%": {"Ne and Tc at 400 eV": -45.6, "Ne and Tc_pv at 400 eV": 8.5, "Ne_GW and Tc_sv_GW at 900 eV": 19.6}}, {"distance_Å": 1.0, "all_electrons_eV": 66.0, "VASP_eV": {"Ne and Tc at 400 eV": 34.29, "Ne and Tc_pv at 400 eV": 62.2, "Ne_GW and Tc_sv_GW at 900 eV": 73.03}, "error_in_%": {"Ne and Tc at 400 eV": -48.0, "Ne and Tc_pv at 400 eV": -5.8, "Ne_GW and Tc_sv_GW at 900 eV": 10.6}}, {"distance_Å": 1.1, "all_electrons_eV": 43.09, "VASP_eV": {"Ne and Tc at 400 eV": 22.92, "Ne and Tc_pv at 400 eV": 36.18, "Ne_GW and Tc_sv_GW at 900 eV": 45.35}, "error_in_%": {"Ne and Tc at 400 eV": -46.8, "Ne and Tc_pv at 400 eV": -16.0, "Ne_GW and Tc_sv_GW at 900 eV": 5.2}}, {"distance_Å": 1.2, "all_electrons_eV": 27.97, "VASP_eV": {"Ne and Tc at 400 eV": 16.56, "Ne and Tc_pv at 400 eV": 22.49, "Ne_GW and Tc_sv_GW at 900 eV": 28.76}, "error_in_%": {"Ne and Tc at 400 eV": -40.8, "Ne and Tc_pv at 400 eV": -19.6, "Ne_GW and Tc_sv_GW at 900 eV": 2.8}}, {"distance_Å": 1.3, "all_electrons_eV": 17.9, "VASP_eV": {"Ne and Tc at 400 eV": 12.35, "Ne and Tc_pv at 400 eV": 14.88, "Ne_GW and Tc_sv_GW at 900 eV": 18.26}, "error_in_%": {"Ne and Tc at 400 eV": -31.0, "Ne and Tc_pv at 400 eV": -16.9, "Ne_GW and Tc_sv_GW at 900 eV": 2.0}}, {"distance_Å": 1.4, "all_electrons_eV": 11.27, "VASP_eV": {"Ne and Tc at 400 eV": 9.023, "Ne and Tc_pv at 400 eV": 10.04, "Ne_GW and Tc_sv_GW at 900 eV": 11.47}, "error_in_%": {"Ne and Tc at 400 eV": -19.9, "Ne and Tc_pv at 400 eV": -10.9, "Ne_GW and Tc_sv_GW at 900 eV": 1.8}}, {"distance_Å": 1.5, "all_electrons_eV": 6.973, "VASP_eV": {"Ne and Tc at 400 eV": 6.276, "Ne and Tc_pv at 400 eV": 6.643, "Ne_GW and Tc_sv_GW at 900 eV": 7.102}, "error_in_%": {"Ne and Tc at 400 eV": -10.0, "Ne and Tc_pv at 400 eV": -4.7, "Ne_GW and Tc_sv_GW at 900 eV": 1.8}}, {"distance_Å": 1.6, "all_electrons_eV": 4.251, "VASP_eV": {"Ne and Tc at 400 eV": 4.121, "Ne and Tc_pv at 400 eV": 4.219, "Ne_GW and Tc_sv_GW at 900 eV": 4.325}, "error_in_%": {"Ne and Tc at 400 eV": -3.1, "Ne and Tc_pv at 400 eV": -0.8, "Ne_GW and Tc_sv_GW at 900 eV": 1.7}}, {"distance_Å": 1.8, "all_electrons_eV": 1.531, "VASP_eV": {"Ne and Tc at 400 eV": 1.567, "Ne and Tc_pv at 400 eV": 1.564, "Ne_GW and Tc_sv_GW at 900 eV": 1.549}}, {"distance_Å": 2.0, "all_electrons_eV": 0.562, "VASP_eV": {"Ne and Tc at 400 eV": 0.579, "Ne and Tc_pv at 400 eV": 0.585, "Ne_GW and Tc_sv_GW at 900 eV": 0.566}}]}, "notes_on_the_results": {"doubts": ["r²SCAN's lowest free Tc atom has a hybrid of s and dz², where Hartree–Fock's and CCSD(T)'s is d⁵s². So their curves end in unlike atoms, and r²SCAN's last few eV are less sure, as are the formulas' errors against them."]}, "run_times": ["a free atom's levels in PySCF, in r²SCAN and then Hartree–Fock, to choose its frozen core, 2 runs (1 atoms): 2 to 6 s each on 16 vCPUs (AMD EPYC).", "all-electron runs of a free atom in PySCF: a search of its configurations in r²SCAN, and then LDA, PBE0, ωB97M-V, Hartree–Fock, MP2 and CCSD(T), 2 runs (1 atoms): 15 to 303 s each on 16 vCPUs (AMD EPYC).", "all-electron runs of the pair at each distance in PySCF: a search of its configurations in r²SCAN, and then LDA, PBE0, ωB97M-V, Hartree–Fock, MP2 and CCSD(T) (2 atoms): 3,659 s on 32 vCPUs (AMD EPYC).", "a search of the pair's configurations, in all-electron Hartree–Fock in PySCF (2 atoms): 825 s on 16 vCPUs (AMD EPYC).", "all-electron runs of a free atom in PySCF, from each high-spin filling of its s and d orbitals: r²SCAN, LDA, PBE0, ωB97M-V, Hartree–Fock, MP2 and CCSD(T) (1 atoms): 911 s on 16 vCPUs (AMD EPYC).", "all-electron runs of the pair in PySCF, in each method, from its free atoms' Hartree–Fock orbitals (2 atoms): 1,723 s on 16 vCPUs (AMD EPYC).", "all-electron r²SCAN single points without spin in PySCF, of the pair and its atoms (2 atoms): 75 s on 16 vCPUs (AMD EPYC)."]}